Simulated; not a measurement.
{"formula": "LaCu2Ga", "space_group": "P6_3/mmc", "property": "optical response and colour of a metal", "method": {"name": "r²SCAN", "program": "dft", "known_error": "In our tests on 21 metals, its reflectance near 633 nm missed the measured one by 4 percentage points in the median, but by 19 to 28 in copper, TiN and AuAl₂, and in an earlier test by 38 in VN."}, "notes": ["The spectrum is that of independent particles, without local fields or spin–orbit coupling. The free electrons' damping isn't calculated, but taken as 0.1 eV. The transitions between bands are smeared by 0.1 eV, and their lifetimes, which would smooth peaks and dips, are left out.", "A reflectance is a flat surface's at normal incidence, and the colour is that of its mirror reflection in daylight. They and ε are means over polarisations. The film is free-standing and has that mean ε, and the sunlight is AM1.5G. The sphere is far smaller than the wavelength, and a value for a range is a mean over photon energy.", "r²SCAN puts the filled d bands of Cu too high, so any transitions from them begin too low, in a true metal by some tenths of an eV. These are the figures of the magnetic order that is given, and can change much with that order. The plasma energy and colour can be far off if the moments are false. r²SCAN misplaces the f levels of La, so the transitions from or to them are unreliable.", "The lowest plasmon is taken as the first energy at which ε₁ rises through zero with an ε₂ under 2, or under 5 if that zero is sharp. The strongest peak of energy loss can lie far higher. Over 8 eV ε₁ often grazes zero, so the plasmon can be many eV wide, and another zero could have counted. Its energy hasn't been tested against measurement."], "caution": "The crystal's structure or ground state is in some doubt; see the notes after the results.", "structure": {"cell": {"a": 4.225, "c": 10.096}, "sites": [["La", "2c", "1/3", "2/3", 0.25], ["Cu", "4f", "1/3", "2/3", 0.5464], ["Ga", "2a", 0, 0, 0]], "relaxed_in": "r²SCAN", "starting_structure": "a calculated one from the Alexandria database"}, "values": {"unscreened_plasma_energy_of_free_electrons_eV": 4.44, "least_unscreened_plasma_energy_over_polarisations_eV": 3.24, "polarisation_of_plasmon_and_onset": "across c", "lowest_plasmon_eV": 12.57, "interband_onset_eV": null, "reflectance_percent": {"450 nm": 45, "550 nm": 59, "633 nm": 59, "650 nm": 59}, "permittivity_at_633_nm": {"ε1": -6.3, "ε2": 16}, "interband_ε2": {"0.5 eV": 69, "0.75 eV": 34, "1 eV": 25, "1.25 eV": 23, "1.5 eV": 23, "2 eV": 15, "3 eV": 7.8, "5 eV": 6.1}, "plasmonic_quality_−ε1/ε2_at_633_nm": 0.4, "colour_CIELAB": {"L*": 81, "a*": -3, "b*": 12, "C*": 12}, "sunlight_absorbed_by_an_opaque_piece_percent": 39, "daylight_through_a_10_nm_film_percent": 34, "width_of_hyperbolic_range_eV": 0.0, "absorption_of_a_small_sphere_in_water_um2_per_um3": {"400 to 700 nm": 24, "700 to 1350 nm": 5.4}, "mean_interband_ε2_from_800_to_2500_nm": 31}, "ground_state": {"method": "r²SCAN", "program": "dft", "energy_above_hull_meV_per_atom": 47, "magnetic_order": "ferromagnetic", "kind_of_order_is_decided_in_this_method": false}, "notes_on_the_results": {"notes": ["The free electrons' plasma energy is 4.44 eV (4.9 across c and 3.2 along c). The plasmon is given for light polarised across c, where the crystal conducts best. That polarisation's ε₁ first rises through zero at 3.49 eV, but with an ε₂ of 5.5 that is too damped to count as a plasmon. The lowest zero that is sharp, or has little loss, is the plasmon at 12.57 eV.", "Up to 8 eV, the mean ε₂ of the transitions between bands has a local peak of 10 at 4.3 eV. For light polarised across c, the ε₂ of the transitions between bands is already over 1 at 0.3 eV, the lowest energy that is looked at, so no onset is given. A clear window, in which it stays under 1 just above the plasmon, is looked for only where the plasmon lies under 5 eV.", "At 633 nm, depending on the polarisation, it reflects 62% across c and 53% along c, a contrast of 8 points by the unrounded values.", "Between 0.5 and 5 eV, a small sphere of it in water absorbs with its most prominent peak at 3.40 eV, where its cross-section for each volume is 42 μm² per μm³ and ε is −0.80 + 5.8i for the polarisation that absorbs most. By 5 eV that cross-section has risen further, to 79. The sphere's plasmon needs ε₁ near −3.5 and a small ε₂.", "From 2.36 eV to 3.48 eV, ε₁ is negative for one polarisation and positive for another, and that is the widest of several such stretches. But to count as hyperbolic it has to be larger in size than ε₂ in both, and no such range is 0.05 eV wide. Within that stretch it comes nearest at 2.87 eV, where ε is −3.1 + 7.7i across c and 3.4 + 8.2i along c.", "The remaining notes are on the crystal's structure and ground state.", "The magnetic order is undecided, since the lowest states are too close to rank with confidence. DFT often gives a metal weak moments that the real one lacks, so this one's may not be real."]}, "run_times": {"this_property": ["r²SCAN single point with independent-particle optics (8 atoms, 720 k-points, 134 bands, k·p interpolation between the k-points, spin-polarised): 3.5 min on 4 vCPUs (AMD EPYC)."]}}